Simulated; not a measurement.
{"formula": "Rh5Pt2", "space_group": "I4/mmm", "property": "relaxed structure and formation energy", "method": {"name": "r²SCAN", "program": "dft", "known_error": "On alloys and other crystals with few anions or none in our tests, it missed measured formation enthalpies by 0.05 eV per atom and volumes by 1.5% on average. Its competing phases and elements may have used any of our builds. Put on one zero, their energies agreed within 0.13 meV per atom in nine of ten, but about one magnetic run in fifty ended in another state."}, "notes": ["A learned potential took the relaxation's first steps, and DFT finished it. No distortion of lower symmetry was looked for, except any that an order of spins or orbitals brings, so the crystal may be unstable against one.", "The values with spin–orbit coupling rest on a further run, with no atom moved. All the others leave it out.", "The hull is built from a list of measured and predicted phases of these elements, in the same method. Most of those were relaxed by a learned potential and then loosely by DFT, which in a few left the potential's cell as it was.", "In our tests the cohesive energies of 22 transition metals missed by 0.4 eV per atom on average, and a compound carries its elements' errors in proportion.", "The states at the Fermi level are averaged over about 0.1 eV.", "A label such as Rh1 counts that element's sites, in the structure's order.", "The formation energy is relative to fcc Rh and fcc Pt.", "Our list of phases has no other structure of this formula, so none was compared."], "values": {"formation_energy_eV_per_atom": -0.01, "energy_above_hull_meV_per_atom": 14, "cohesive_energy_eV_per_atom": 5.52, "band_gap_eV": 0.0, "states_at_fermi_level_per_eV_per_atom": 1.39, "unenhanced_sommerfeld_coefficient_mJ_per_K2_per_mol_of_atoms": 3.29, "density_g_per_cm3": 15.14, "volume_Å3_per_atom": 14.17, "magnetic_order": "none", "formation_energy_with_spin_orbit_eV_per_atom": -0.01, "band_gap_with_spin_orbit_eV": 0.0, "states_at_fermi_level_with_spin_orbit_per_eV_per_atom": 1.38, "dimensions_of_bonding": 3, "is_polar": false, "nearest_neighbours_Å": {"Rh–Rh": 2.66, "Pt–Pt": 2.71}, "neighbours": {"Rh1": "12 Rh (8 at 2.70 and 4 at 2.71 Å) [cuboctahedron]", "Rh2": "8 Rh (4 at 2.66 and 4 at 2.71 Å) and 4 Pt at 2.75 Å [cuboctahedron]", "Rh3": "12 Rh (4 at 2.66, 4 at 2.70 and 4 at 2.71 Å) [cuboctahedron]", "Pt": "8 Pt (4 at 2.71 and 4 at 2.83 Å) and 4 Rh at 2.75 Å [cuboctahedron]"}, "lowest_mixture_of_other_formulas": [{"formula": "Rh3Pt", "space_group": "I4/mmm", "share_of_atoms": 0.857, "formation_energy_eV_per_atom": -0.023, "structure_is_from": "the Materials Project"}, {"formula": "RhPt", "space_group": "I4_1/amd", "share_of_atoms": 0.143, "formation_energy_eV_per_atom": -0.029, "structure_is_from": "Alexandria"}], "energy_above_that_mixture_meV_per_atom": 14}, "structure": {"cell": {"a": 2.709, "c": 27.035}, "sites": [["Rh", "2a", 0, 0, 0], ["Rh", "4e", 0, 0, 0.1386], ["Rh", "4e", 0, 0, 0.4299], ["Pt", "4e", 0, 0, 0.2885]], "relaxed_in": "r²SCAN", "before_relaxation": {"source": "a calculated one from the Alexandria database", "space_group": "I4/mmm", "cell": {"a": 2.736, "c": 27.305}, "sites": [["Rh", "2a", 0, 0, 0], ["Rh", "4e", 0, 0, 0.1389], ["Rh", "4e", 0, 0, 0.4298], ["Pt", "4e", 0, 0, 0.2883]]}}, "notes_on_the_results": {"notes": ["The relaxed crystal is itself among the listed phases, one from Alexandria.", "No lower state came from starting with parallel or opposed spins. The first, coarse run had moments, which died in the relaxation."]}, "run_times": {"relaxation_and_ground_state": ["The learned potential PET-MAD, first guess at the structure, which DFT may not use (7 atoms): 15 s on 4 vCPUs (AMD EPYC).", "r²SCAN single point, 21 runs: from 4 s (7 atoms, 324 k-points, light settings) to 31 s (14 atoms, 200 k-points, spin-polarised, light settings) on 4 vCPUs, summing to 5.0 min.", "r²SCAN relaxation, 3 runs (7 atoms): from 19 s (400 k-points, spin-polarised, 5 steps) to 36 s (900 k-points, 4 steps) on 4 vCPUs (Intel Xeon), summing to 84 s.", "r²SCAN single point with band energies (7 atoms, 400 k-points, bands at 229 k-points): 19 s on 4 vCPUs (Intel Xeon Platinum 8488C).", "r²SCAN single point with density of states (7 atoms, 288 k-points, 2,304-point k-mesh for the density of states): 10 s on 4 vCPUs (Intel Xeon 6975P-C).", "r²SCAN+SOC single point with density of states (7 atoms, 288 k-points, 2,304-point k-mesh for the density of states): 56 s on 4 vCPUs (Intel Xeon 6975P-C).", "Together these used 32 vCPU-minutes."]}}